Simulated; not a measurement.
{"formula": "MoTeS", "space_group": "R3m", "property": "electronic permittivity and Born charges", "method": {"name": "HSE06 perturbation theory, with the ions held, on the structure from r²SCAN+rVV10", "program": "dft", "known_error": "In our tests of HSE06 on 19 crystals without moments, the electronic permittivity was typically 2% from the measured one, and at worst 35% too low."}, "notes": ["The indices and the reflectance, at normal incidence, hold well below the gap and above the vibrations, and the polarisability is by Clausius and Mossotti's relation. A single permittivity is a mean over directions, and the single index and the reflectance follow from the mean electronic permittivity. The principal indices are listed lowest first, and the birefringence is their spread.", "Tensors have x along a and y in the plane of a and b, and a Born tensor is that of the atom at its site's listed position, with a row for each direction of the field.", "The structure's stability wasn't tested in HSE06.", "The values leave out spin–orbit coupling.", "The remaining notes are on the crystal's structure and ground state.", "Without spin–orbit coupling, a narrow gap in r²SCAN+rVV10 of a compound of Sb, Te, Hg or Tl can be too wide as well as too narrow."], "caution": "Some of these results are doubtful; see the notes after them.", "values": {"electronic_permittivity": 14.1, "refractive_index": 3.76, "principal_refractive_indices": [2.69, 4.193, 4.193], "birefringence": 1.502, "reflectance_below_the_gap": 0.336, "electronic_polarisability_Å3_per_formula_unit": 12.4, "electronic_permittivity_tensor": [[17.6, 0, 0], [0, 17.6, 0], [0, 0, 7.24]], "born_charges_e": [{"site": "Mo", "mean": -1.81, "tensor": [[-2.27, 0, 0], [0, -2.27, 0], [0, 0, -0.88]]}, {"site": "Te", "mean": 1.53, "tensor": [[1.85, 0, 0], [0, 1.85, 0], [0, 0, 0.91]]}, {"site": "S", "mean": 0.27, "tensor": [[0.43, 0, 0], [0, 0.43, 0], [0, 0, -0.03]]}]}, "structure": {"cell": {"a": 3.355, "c": 19.643}, "sites": [["Mo", "3a", 0, 0, 0], ["Te", "3a", 0, 0, 0.4298], ["S", "3a", 0, 0, 0.2588]], "relaxed_in": "r²SCAN+rVV10", "starting_structure": "a calculated one from the Open Quantum Materials Database"}, "ground_state": {"method": "r²SCAN+rVV10", "program": "dft", "energy_above_hull_meV_per_atom": 56, "magnetic_order": "none"}, "notes_on_the_results": {"notes": ["Those differ slightly, which adds to the error of any difference between the runs, and can by itself fail a check.", "The field's first k-mesh was too coarse, so HSE06's response is from a finer one.", "Where the gap without exact exchange is narrow or closed, as it is here, HSE06's electronic permittivity can be far off."]}, "run_times": {"this_property": ["HSE06 single point (3 atoms, 81 k-points): 5 s on 16 vCPUs (Intel Xeon).", "HSE06 DFPT permittivity and Born charges with their ground state (3 atoms, 81 k-points): 3.7 min on 16 vCPUs (Intel Xeon).", "HSE06 DFPT permittivity and Born charges with their ground state (3 atoms, 432 k-points, further k-points of its own for the field's response): 58 s on 16 vCPUs (Intel Xeon).", "Together these used 76 vCPU-minutes."]}}